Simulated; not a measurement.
{"formula": "Cu3TaSe4", "space_group": "P-43m", "property": "effective masses", "method": {"name": "r²SCAN without spin–orbit coupling or phonons, as the bare bands' conductivity masses, averaged over each edge's carriers at 300 K", "program": "The DFT code and BoltzTraP2 26.3.1", "known_error": "In our tests against HSE06 with spin–orbit coupling, r²SCAN's mean masses were 8% off for the electrons of 12 semiconductors and 13% off for the holes of nine, which were mostly too light."}, "notes": ["The distance to the next band is the least at one k-point, among the states within 0.1 eV of the edge.", "Spin–orbit coupling on its heavy atoms can change the masses markedly.", "The remaining notes are on the crystal's structure and ground state.", "r²SCAN puts Cu's and Ag's filled d levels too high, so such a compound's gap is typically 0.6 to 1.1 eV too narrow, and can close."], "values": {"electron_mass_mₑ": 1.1, "electron_density_of_states_mass_mₑ": 2.7, "effective_density_of_conduction_states_at_300_K_per_cm3": 1.1e+20, "conduction_bottom_at": "X", "distance_to_the_next_conduction_band_eV": 0.47, "hole_mass_mₑ": 0.83, "hole_density_of_states_mass_mₑ": 1.9, "effective_density_of_valence_states_at_300_K_per_cm3": 6.4e+19, "valence_top_at": "R", "distance_to_the_next_valence_band_eV": 0.0}, "structure": {"cell": {"a": 5.668}, "sites": [["Cu", "3c", 0, 0.5, 0.5], ["Ta", "1b", 0.5, 0.5, 0.5], ["Se", "4e", 0.2512, 0.2512, 0.2512]], "relaxed_in": "r²SCAN", "starting_structure": "a calculated one from the Materials Project"}, "ground_state": {"method": "r²SCAN", "program": "dft", "energy_above_hull_meV_per_atom": 0, "magnetic_order": "none"}, "notes_on_the_results": {"notes": ["Three bands meet at the valence top."]}, "run_times": {"this_property": ["r²SCAN single point with band energies, 4 runs (8 atoms, 54 k-points): from 8 s (bands at 24 k-points) to 41 s (bands at 148 k-points) on 4 vCPUs (AMD EPYC), summing to 91 s.", "r²SCAN single point with band energies, 2 runs (8 atoms, 54 k-points, bands at 320 k-points): 21 to 22 s each on 16 vCPUs (AMD EPYC).", "BoltzTraP2, band interpolation and Boltzmann transport (8 atoms, 8 bands, 262 irreducible k-points): 10 s on 4 vCPUs (AMD EPYC).", "Together these used 18 vCPU-minutes."]}}